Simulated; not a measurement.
{"formula": "Ca2MnIr2", "space_group": "Immm", "property": "magnetic ground state among collinear orders", "method": {"name": "r²SCAN", "program": "dft", "known_error": "On metals of V to Ni other than oxides and halides in our tests, it told rightly whether a magnet has a net moment or is an antiferromagnet in 82 of 96, made strong magnets' net moments 14% too large on average, and gave moments to 13 of 22 that have no magnetic order. Its competing phases and elements may have used any of our builds. Put on one zero, their energies agreed within 0.13 meV per atom in nine of ten, but about one magnetic run in fifty ended in another state."}, "notes": ["The moments are spins alone, and a site's is that within a sphere whose radius is about 0.4 of its atom's shortest bond.", "Moments that are too large can reverse the polarisation's sign, as they do in iron.", "In our tests r²SCAN made most magnetic metals' net moments too large, a few by over half. A weak moment can be several times too large, and even a large one may not be real."], "caution": "Some of these results are doubtful; see the notes after them.", "structure": {"cell": {"a": 4.237, "b": 5.432, "c": 8.996}, "sites": [["Ca", "4i", 0, 0, 0.3006], ["Mn", "2b", 0, 0.5, 0.5], ["Ir", "4g", 0, 0.2648, 0]], "relaxed_in": "r²SCAN", "starting_structure": "a calculated one from the Alexandria database"}, "values": {"magnetic_order": "ferrimagnetic", "kind_of_order_is_decided_in_this_method": true, "net_moment_μB_per_formula_unit": 0.4, "magnetisation_T": 0.045, "site_moments_μB": {"Mn": [3.79, -3.79], "Ir": 0.19}, "spin_polarisation_at_fermi_level_percent": -12, "list_of_orders": [{"order": "the ground state's order (spins opposed in all of the Mn–Mn pairs at 4.22 Å, all at 5.43 Å and half at 5.68 Å)", "energy_meV_per_magnetic_atom": -66}, {"order": "spins opposed in all of the Mn–Mn pairs at 4.22 Å, none at 5.43 Å and half at 5.68 Å", "energy_meV_per_magnetic_atom": -27}, {"order": "spins opposed in none of the Mn–Mn pairs at 4.22 Å, none at 5.43 Å and all at 5.68 Å", "energy_meV_per_magnetic_atom": -10.2}, {"order": "parallel spins", "energy_meV_per_magnetic_atom": 0}]}, "ground_state": {"method": "r²SCAN", "program": "dft", "energy_above_hull_meV_per_atom": 0}, "notes_on_the_results": {"notes": ["By their coarse meshes of k-points, the list's energies can be several meV off.", "The polarisation is averaged over about 0.1 eV, and is negative since it favours the minority spin.", "Spins are opposed in all of the Mn–Mn pairs at 4.24 Å and in all at 5.43 Å.", "This is the lowest state found from five collinear starts. The list's distances and energies, per Mn, are from rougher runs with fewer k-points, on the structure relaxed from parallel spins. With the two compared states relaxed and with the full k-points, this state lies 72 meV per Mn below parallel spins. The list leaves out further states, from +33 up.", "Its bands and formation energy have no values with spin–orbit coupling, since the further runs for that didn't find the crystal's magnetic state again.", "The sizes of their spin moments in μB with the coupling, and in brackets without it, are: Mn 3.78 (3.79), Ir 0.16 (0.20), net 0.33 (0.40) per formula unit."]}}